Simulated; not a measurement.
{"formula": "Hf4Fe3Ir", "space_group": "Pmmm", "property": "magnetocrystalline anisotropy and orbital moments", "method": {"name": "r²SCAN with spin–orbit coupling, in the projected form, by second variation, summed by tetrahedra, without the spins' canting", "program": "dft", "known_error": "On 20 ferromagnetic metals in our tests, given their measured structures and orders, it had the measured easy direction for 16 and the anisotropy constant within a factor of two for 10, but another order can reverse its sign. r²SCAN has no unique form for spins that can tilt. On 60 random magnets with small cells, in the DFT code but with smearing, older PAW data and coarser k-meshes, the spin–orbit part in its multicollinear form, which we trust less, differed from the projected form's by a median of 21%, and had the other sign for 6."}, "notes": ["With so heavy an element, second variation can be a third off a self-consistent result.", "The anisotropy is for 0 K, and includes the dipolar energy. We haven't tested the orbital moments against measurements.", "The remaining notes are on the crystal's structure and ground state.", "r²SCAN puts the magnetic metals Cr, Fe and Co too low in energy beside many of their compounds, so one that has been made can seem unstable, most of all where that element is among its competing phases.", "r²SCAN can give a metal moments that are too large, or that the real one lacks, and can choose the wrong order."], "caution": "The crystal's structure or ground state is in some doubt; see the notes after the results.", "structure": {"cell": {"a": 3.199, "b": 4.494, "c": 8.943}, "sites": [["Hf", "1a", 0, 0, 0], ["Hf", "1c", 0, 0, 0.5], ["Hf", "2r", 0, 0.5, 0.2411], ["Fe", "1f", 0.5, 0.5, 0], ["Fe", "2s", 0.5, 0, 0.2508], ["Ir", "1h", 0.5, 0.5, 0.5]], "relaxed_in": "r²SCAN", "starting_structure": "a calculated one from the Alexandria database"}, "values": {"anisotropy_constant_MJ_per_m3": 0.58, "anisotropy_energy_meV_per_magnetic_atom": 0.16, "easy_axis": "[0 1 0.60]", "hard_axis": "[0 1 −0.42]", "direction_is_clear_of_the_k_point_error": true, "orbital_moments_μB": {"spins along [0 1 0.60]": {"Hf3": 0.0, "Fe1": 0.018, "Fe2": 0.014, "Ir": 0.02}, "spins along a": {"Hf3": -0.007, "Fe1": 0.018, "Fe2": 0.01, "Ir": 0.015}}}, "ground_state": {"method": "r²SCAN", "program": "dft", "energy_above_hull_meV_per_atom": 68, "magnetic_order": "antiferromagnetic", "kind_of_order_is_decided_in_this_method": false}, "notes_on_the_results": {"notes": ["In the calculated order, spins are opposed in half of the Fe1–Fe2 pairs at 3.18 Å and in none of the Fe1–Fe1 pairs at 3.20 Å. An element's sites are numbered as they come in the structure. The real crystal's pattern can be another.", "Spin–orbit coupling is added to the collinear state by second variation. In r²SCAN the spin moments within atomic spheres are Hf3 ±0.07, Fe1 ±1.21, Fe2 ±1.40, Ir ±0.07 μB.", "The easiest direction is [0 1 0.60]. Spins along a cost 0.155 meV per magnetic atom more, and along [0 1 −0.42], the hardest, 0.213. The barrier between the first two is K = 0.58 MJ/m³, to within about 0.05 from the k-points and how they are summed. The order has less symmetry than the crystal, and these directions are for one of its domains.", "In meV per magnetic atom, the energy along a less that along [0 1 0.60] is made of +0.169 from spin–orbit coupling in second variation with smearing, −0.002 from removing the smearing and −0.011 from the dipolar fields between the atoms (without a sample's shape). Half the change in each element's spin–orbit energy is Hf +0.288, Fe +0.005, Ir −0.131. That splits what two elements cause together equally between them, and would add up to the first part if second order were exact.", "Orbital moments are means over a site's atoms, projected on orthogonalised (Löwdin) atomic orbitals, in second variation, and positive where parallel to the atom's spin.", "The dipolar part is summed over the spin density of the run without spin–orbit coupling. It leaves out each atom's field on itself, taking an atom to be all the points that lie nearest to it. With touching spheres as the atoms, it would be −0.010 meV per magnetic atom, in place of −0.011.", "In its projected form, r²SCAN sees the spin density only along the direction that is being tested, so a tilt of the spins away from that direction has no exchange field. Symmetry lets the spins cant when they lie along some of these directions. The projected form leaves out the energy of that canting, which can exceed the whole anisotropy, and reverse its sign.", "The finest k-mesh has 4,374 points. The directions' energies are summed on it by tetrahedra, which have no smearing but converge more slowly with the k-mesh. The density, the spin and orbital moments and the elements' shares have a Gaussian smearing of 0.1 eV. The PAW data and the cutoff, of 627 eV, are the defaults of the DFT code.", "The remaining notes are on the crystal's structure and ground state.", "In its magnetic order, a distortion strains the crystal by up to 0.9% and shifts atoms by up to 0.01 Å, which is averaged out in the structure that is given."]}, "run_times": {"this_property": ["r²SCAN single point (16 atoms, 162 k-points, spin-polarised): 57 s on 16 vCPUs (Intel Xeon).", "NumPy and SciPy, dipolar sum over the spin density: 5 s on 16 vCPUs (Intel Xeon).", "r²SCAN single point with force-theorem magnetic anisotropy, continued from the converged state, 2 runs (16 atoms, 162 k-points, spin-polarised): 8.6 min (1,296-point k-mesh for the non-self-consistent bands) and 22 min (4,374-point k-mesh for the non-self-consistent bands) on 16 vCPUs (Intel Xeon).", "Together these used 8.6 vCPU-hours."]}}